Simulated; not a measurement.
{"formula": "Ti3TaIr2", "space_group": "P4/mmm", "property": "orbital make-up of the electronic states", "method": {"name": "r²SCAN, with Löwdin's projections of the states", "program": "our DFT code", "known_error": "In our tests on 61 crystals, our DFT code and VASP agreed within 0.05 eV on a centre and 1 point on a share nine times in ten, but another choice of orbitals often changes a share by 10 to 60% of itself, and typically moves a centre by 0.1 eV, or by 0.3 for an early metal's d and 0.7 for a metal's p."}, "notes": ["Our DFT code projects the states on free atoms' orbitals, made orthogonal by Löwdin's method, and our own script averages over energy, so counts and shares are approximate.", "A shell's centre is the mean energy of the middle 80% of its filled states, over all its element's atoms, and its marks are the means around their 10% and 90% points. Its count includes its share of the bonds, so a formally empty shell has one too.", "Energies are from the Fermi level, and states are counted down to −12 eV, or −17 for Ti 3d and Ta 5d. A shell may have gaps between its marks, so its centre is a mean and needn't be a level. Weight in a distant band can pull a mark far out, and the centre too.", "Densities of states are of both spins, and are converged to about 5%, except beside narrow peaks and in dips. Those at the Fermi level are averaged over about 0.1 eV, so beside a steep edge they take in its tail.", "The rest of the states lies in shells that aren't named, such as most elements' outer s, or in no orbital, as between the atoms. Most metals' empty p shells aren't projected on, so their neighbours' counts and shares take in part of that weight.", "These states are calculated without spin–orbit coupling, which would split Ir 5d and Ta 5d."], "structure": {"cell": {"a": 3.124, "c": 9.604}, "sites": [["Ti", "1a", 0, 0, 0], ["Ti", "2g", 0, 0, 0.3223], ["Ta", "1d", 0.5, 0.5, 0.5], ["Ir", "2h", 0.5, 0.5, 0.1568]], "relaxed_in": "r²SCAN", "starting_structure": "a calculated one from the Alexandria database"}, "values": {"filled_shells": {"Ti 3d": {"electrons_per_atom": 2.8, "centre_eV": -2.47, "lower_mark_eV": -5.2, "upper_mark_eV": -0.4}, "Ta 5d": {"electrons_per_atom": 4.1, "centre_eV": -1.83, "lower_mark_eV": -3.8, "upper_mark_eV": -0.5}, "Ir 5d": {"electrons_per_atom": 8.0, "centre_eV": -3.88, "lower_mark_eV": -5.4, "upper_mark_eV": -2.1}}, "states_at_the_fermi_level_per_eV_per_atom": 0.66, "mean_states_per_eV_per_atom_in_ranges_from_the_fermi_level": {"−1.5 to 0 eV": 0.71, "−0.3 to 0 eV": 0.67, "0 to 0.3 eV": 0.84, "0 to 1.5 eV": 1.31}, "shares_at_the_fermi_level_percent": {"Ti 3d": 43, "Ir 5d": 29, "Ta 5d": 17, "the rest": 11}, "states_at_the_fermi_level_per_eV_per_atom_of_its_element": {"Ti 3d": 0.57, "Ta 5d": 0.67, "Ir 5d": 0.57}}, "ground_state": {"method": "r²SCAN", "program": "our DFT code", "energy_above_hull_meV_per_atom": 85, "magnetic_order": "none"}, "notes_on_the_results": {"notes": ["Within 1.5 eV of the Fermi level the density of states, per eV and atom and averaged over about 0.1 eV, is highest (1.72) at +1.25 eV. Within 1.5 eV of the Fermi level it is lowest (0.63) at −0.10 eV."]}, "run_times": {"this_property": ["Our DFT code, r²SCAN single point with density of states (6 atoms, 484 k-points, 3,087-point k-mesh for the density of states): 44 s on 4 vCPUs (Intel Xeon)."]}}